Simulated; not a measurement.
{"formula": "Na2SO4", "space_group": "Cmcm", "property": "relaxed structure and formation energy", "method": {"name": "r²SCAN", "program": "dft", "known_error": "On oxides and halides in our tests, it missed measured formation enthalpies by 0.07 eV per atom and volumes by 1% on average. Its competing phases and elements may have used one too. Put on one zero, their energies agreed within 0.13 meV per atom in nine of ten, but about one magnetic run in fifty ended in another state."}, "notes": ["A learned potential took the relaxation's first steps, and DFT finished it. No distortion of lower symmetry was looked for, except any that an order of spins or orbitals brings, so the crystal may be unstable against one.", "The hull is built from a list of measured and predicted phases of these elements, in the same method. Most of those were relaxed by a learned potential and then loosely by DFT, which in a few left the potential's cell as it was.", "A label such as Na1 counts that element's sites, in the structure's order.", "The formation energy is relative to bcc Na, orthorhombic S₈ and O₂ molecules.", "The gap in r²SCAN is typically 20 to 30% too narrow, by our tests."], "values": {"formation_energy_eV_per_atom": -1.966, "energy_above_hull_meV_per_atom": 0, "cohesive_energy_eV_per_atom": 4.32, "band_gap_eV": 5.97, "gap_is_direct": false, "least_direct_gap_eV": 6.18, "density_g_per_cm3": 2.74, "volume_Å3_per_atom": 12.31, "magnetic_order": "none", "dimensions_of_bonding": 3, "is_polar": false, "nearest_neighbours_Å": {"S–O": 1.47, "Na–O": 2.32}, "neighbours": {"Na1": "6 O (2 at 2.32 and 4 at 2.40 Å) [NaO₆ octahedron, angles 83 to 97°]", "Na2": "6 O (2 at 2.32, 2 at 2.45 and 2 at 2.80 Å) [4 more O at 3.10 Å]", "S": "4 O (2 at 1.47 and 2 at 1.49 Å)", "O1": "1 S at 1.47 Å and 2 Na at 2.32 Å", "O2": "1 S at 1.49 Å and 4 Na (2 at 2.40, 1 at 2.45 and 1 at 2.80 Å)"}, "shortest_distances_of_other_pairs_Å": {"Na–S": 3.01, "Na–Na": 3.26}, "lowest_mixture_of_other_formulas": [{"formula": "Na6O(SO4)2", "space_group": "Fm-3m", "share_of_atoms": 0.607, "formation_energy_eV_per_atom": -1.874, "structure_is_from": "the Materials Project"}, {"formula": "Na2S2O7", "space_group": "P-1", "share_of_atoms": 0.393, "formation_energy_eV_per_atom": -1.748, "structure_is_from": "the Materials Project"}], "energy_above_that_mixture_meV_per_atom": -141}, "measured": ["Measured at an unlisted temperature: a = 5.627 Å, b = 8.966 Å and c = 6.974 Å (Acta Crystallographica B 47, 581, 1991; COD 2107319). The relaxed volume is 2.1% smaller. In the measured cell, the relaxed fractional coordinates put every atom within 0.03 Å of its measured place.", "Measured on Na2SO4 (Fddd): cohesive energy 2877.2 kJ/mol (enthalpy of atomisation at 298.15 K).", "Measured on Na2SO4 (Fddd): cohesive energy 687.7 kcal/mol, or 4.26 eV per atom (standard atomization enthalpy).", "Measured on Na2SO4 (Fddd): cohesive energy 687.7 kcal/mol (standard atomization enthalpy).", "Measured: density 2.696 g/cm³ (III (orthorhombic)).", "Measured: density 2.697 g/cm³ (III, 298 K).", "Measured: formation enthalpy -330.9 kcal/mol (III, 298 K).", "Measured: formation enthalpy -330.9 kcal/mol, or -2.0499 eV/atom (III, 298 K).", "Measured: formation enthalpy -2.0499 eV/atom (III, 298 K).", "Measured: volume 12.57 Å³/atom (diffraction)."], "structure": {"cell": {"a": 5.599, "b": 8.876, "c": 6.934}, "sites": [["Na", "4a", 0, 0, 0], ["Na", "4c", 0, 0.3112, 0.25], ["S", "4c", 0, 0.65, 0.25], ["O", "8f", 0, 0.2541, 0.5767], ["O", "8g", 0.216, 0.5517, 0.25]], "relaxed_in": "r²SCAN", "before_relaxation": {"source": "a measured one from the Crystallography Open Database", "space_group": "Cmcm", "cell": {"a": 5.627, "b": 8.966, "c": 6.974}, "sites": [["Na", "4a", 0, 0, 0], ["Na", "4c", 0, 0.3107, 0.25], ["S", "4c", 0, 0.6507, 0.25], ["O", "8f", 0, 0.2546, 0.5787], ["O", "8g", 0.2142, 0.5545, 0.25]]}}, "notes_on_the_results": {"notes": ["Through its 6 O, Na1 shares faces with 2 Na, edges with 2 Na, and corners with 4 Na (Na–O–Na 99°) and 6 S. Through its 6 O, Na2 shares faces with 2 Na, an edge with 1 S, and corners with 8 Na (Na–O–Na 99 to 175°) and 4 S. Through its 4 O, S shares an edge with 1 Na, and corners with 10 Na.", "Another structure of this formula, a measured one (COD 9004092) in space group Fddd, lies 3 meV per atom below the crystal, which counts as a tie, and has nearly the same volume.", "The relaxed crystal is itself among the listed phases, one from the Materials Project, and the Materials Project or the COD lists a sample in its space group.", "No moments survive from a start with parallel spins.", "The band gap is indirect, from the zone-boundary point k = (0, 1, 0) to Γ. The least direct gap lies at Γ. Here k is in the reciprocal axes of the conventional cell."]}, "run_times": {"relaxation_and_ground_state": ["r²SCAN single point, 2 runs (14 atoms): 12 s (60 k-points, spin-polarised) and 13 s (240 k-points) on 4 vCPUs (AMD EPYC).", "r²SCAN relaxation (14 atoms, 60 k-points, 5 steps): 11 s on 4 vCPUs (AMD EPYC).", "r²SCAN single point with band energies, 2 runs (14 atoms, 60 k-points): 7 s (bands at 8 k-points) and 14 s (bands at 79 k-points) on 4 vCPUs (AMD EPYC).", "Together these used 3.8 vCPU-minutes."]}}